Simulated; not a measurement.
{"formula": "Tl2BiGaI6", "space_group": "R3", "property": "relaxed structure and formation energy", "method": {"name": "r²SCAN+rVV10", "program": "dft"}, "notes": ["A learned potential took the relaxation's first steps, and DFT finished it. No distortion of lower symmetry was looked for, except any that an order of spins or orbitals brings, so the crystal may be unstable against one.", "The values with spin–orbit coupling rest on a further run, with no atom moved. All the others leave it out. In our tests on four compounds of Pb, formation energies lay 0.12 eV per atom below measured enthalpies on average without the coupling, and 0.03 below with it.", "The hull is built from a list of measured and predicted phases of these elements, in the same method. Most of those were relaxed by a learned potential and then loosely by DFT, which in a few left the potential's cell as it was.", "Without spin–orbit coupling, which lowers free atoms of Tl, Pb, Bi and Po, the cohesive energy is too high.", "A label such as Tl1 counts that element's sites, in the structure's order.", "Our list of phases has no other structure of this formula, so none was compared.", "Its two gaps alone don't show whether spin–orbit coupling has inverted the bands.", "Without spin–orbit coupling, the gap in r²SCAN+rVV10 of a compound of Pb, Bi or Po can be far wider than the real one, as it is in PbTe and Bi₂Te₃.", "With spin–orbit coupling a gap in r²SCAN+rVV10 is usually too narrow, unless the bands are inverted, so it needn't be nearer the real one than the gap without."], "values": {"formation_energy_eV_per_atom": -0.521, "energy_above_hull_meV_per_atom": 86, "cohesive_energy_eV_per_atom": 2.42, "band_gap_eV": 1.17, "gap_is_direct": true, "least_direct_gap_eV": 1.17, "density_g_per_cm3": 5.63, "volume_Å3_per_atom": 42.77, "magnetic_order": "none", "formation_energy_with_spin_orbit_eV_per_atom": -0.454, "band_gap_with_spin_orbit_eV": 0.27, "least_direct_gap_with_spin_orbit_eV": 0.27, "dimensions_of_bonding": 3, "is_polar": true, "nearest_neighbours_Å": {"Bi–I": 3.08, "Ga–I": 3.1, "Tl–I": 3.51}, "neighbours": {"Tl1": "6 I (3 at 3.52 and 3 at 3.55 Å)", "Tl2": "6 I (3 at 3.51 and 3 at 3.57 Å)", "Bi": "6 I (3 at 3.08 and 3 at 3.09 Å) [BiI₆ octahedron]", "Ga": "6 I (3 at 3.10 and 3 at 3.16 Å) [GaI₆ octahedron, angles 88 to 96°]", "I1": "1 Bi at 3.08 Å, 1 Ga at 3.16 Å and 2 Tl at 3.51 and 3.55 Å", "I2": "1 Bi at 3.09 Å, 1 Ga at 3.10 Å (Bi–I–Ga 148°) and 2 Tl at 3.52 and 3.57 Å"}, "lowest_mixture_of_other_formulas": [{"formula": "TlGaI3", "space_group": "P2_1/c", "share_of_atoms": 0.5, "formation_energy_eV_per_atom": -0.645, "structure_is_from": "Alexandria"}, {"formula": "Tl3BiI6", "space_group": "P2_1/c", "share_of_atoms": 0.333, "formation_energy_eV_per_atom": -0.651, "structure_is_from": "the Materials Project"}, {"formula": "BiI3", "space_group": "R-3", "share_of_atoms": 0.133, "formation_energy_eV_per_atom": -0.513, "structure_is_from": "the Materials Project"}, {"formula": "Bi", "share_of_atoms": 0.033}], "energy_above_that_mixture_meV_per_atom": 86}, "structure": {"cell": {"a": 8.392, "c": 21.041}, "sites": [["Tl", "3a", 0, 0, 0], ["Tl", "3a", 0, 0, 0.4936], ["Bi", "3a", 0, 0, 0.7024], ["Ga", "3a", 0, 0, 0.2055], ["I", "9b", 0.0001, 0.4038, 0.4506], ["I", "9b", 0.0714, 0.7258, 0.2821]], "relaxed_in": "r²SCAN+rVV10", "before_relaxation": {"source": "a calculated one from the Alexandria database", "space_group": "R3", "cell": {"a": 8.496, "c": 22.004}, "sites": [["Tl", "3a", 0, 0, 0], ["Tl", "3a", 0, 0, 0.4955], ["Bi", "3a", 0, 0, 0.6973], ["Ga", "3a", 0, 0, 0.2009], ["I", "9b", 0.0019, 0.4035, 0.4432], ["I", "9b", 0.0727, 0.7231, 0.2779]]}}, "notes_on_the_results": {"notes": ["Through its 6 I, Tl1 shares a face with 1 Ga, edges with 3 Bi, and corners with 6 Tl (Tl–I–Tl 113 to 118°) and 3 Ga. Through its 6 I, Tl2 shares a face with 1 Bi, edges with 3 Ga, and corners with 6 Tl (Tl–I–Tl 113 to 118°) and 3 Bi. Through its 6 I, Bi shares a face with 1 Tl, edges with 3 Tl, and corners with 3 Tl and 6 Ga. Through its 6 I, Ga shares a face with 1 Tl, edges with 3 Tl, and corners with 3 Tl and 6 Bi.", "The formation energy is relative to hcp Tl, rhombohedral Bi, α-Ga and solid I₂.", "No moments survive from a start with parallel spins.", "The band gap is direct, at Γ."], "on_the_method": {"known_error": "On compounds with a large volume per atom in our tests, it missed measured formation enthalpies by 0.06 eV per atom and volumes by 1.7% on average. Its competing phases and elements may have used any of our builds. Put on one zero, their energies agreed within 0.13 meV per atom in nine of ten, but about one magnetic run in fifty ended in another state."}}, "run_times": {"relaxation_and_ground_state": ["The learned potential PET-MAD, first guess at the structure, which DFT may not use (10 atoms): 10 s on 4 vCPUs (Intel Xeon).", "r²SCAN+rVV10 single point, 2 runs (10 atoms): 10 s (16 k-points) and 27 s (3×3×3 k-mesh, spin-polarised) on 4 vCPUs (Intel Xeon).", "r²SCAN+rVV10 relaxation, 2 runs (10 atoms): 4 s (98 k-points, 2 steps) and 11 s (3×3×3 k-mesh, 7 steps) on 16 vCPUs.", "r²SCAN+rVV10 single point with band energies (10 atoms, 3×3×3 k-mesh, bands at 43 k-points): 9 s on 16 vCPUs (Intel Xeon).", "r²SCAN+rVV10 single point with band energies (10 atoms, 3×3×3 k-mesh, bands at 3 k-points): 12 s on 4 vCPUs (Intel Xeon).", "r²SCAN+rVV10+SOC single point with band energies, 2 runs (10 atoms, 16 k-points): 15 s (with a search for the band edges over many further k-points) and 20 s (bands at 8 k-points) on 16 vCPUs (Intel Xeon).", "Together these used 20 vCPU-minutes."]}}